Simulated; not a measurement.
{"film": "amorphous In–Ga–Zn oxide (In:Ga:Zn = 1:3:2)", "defect": "one H in an oxygen vacancy", "method": "Plane-wave PAW DFT in VASP 6.6.1, with the potentials In_d, Ga_d_GW, Zn, O and H, at 450 eV, in a periodic amorphous cell of about 72 metal atoms, made self-consistent at the one k-point (¼, ¼, ¼). Each run begins with a rough one in PBEsol, which in a charged cell gives a BRMIX warning, as it starts from neutral atoms. Every run is a single point at a structure that r²SCAN relaxed in our DFT code, in a cell that a learned potential had quenched. A defect's structure is a minimum from a search about one site. It needn't be the lowest there, nor its charge the stable one. The cell has one defect for about 100 O, and a uniform background cancels any charge. Its O are matched to the perfect film's by the least movement, which also names any vacant site, and a distance from the defect is from the nearest of that site and its H. r²SCAN and LAK are meta-GGAs, and HSE06 is a screened hybrid. A shift is a core electron's binding energy, as XPS sees it, less its element's mean in the perfect cell. An initial-state shift has no hole, and is that of the depth of r²SCAN's 1s level, for the metals too. A shift with the hole comes from the cost in total energy of taking an electron from one atom's O 1s, In 3d, Ga 2p or Zn 2p shell and out of the cell, while the valence electrons relax, without spin, and the atoms and the other core electrons are held. That cost less the 1s level's depth is set against its mean over eight O, or two atoms of that metal, drawn at random from the perfect cell, and the difference is added to the initial-state shift. A defect's cell is aligned with the perfect one on the levels of the half of the atoms that lie furthest from the defect. The atoms described are any hydroxyl's O, the nearest metal to any H on metal and, where electrons are trapped, the nearby metal or pair of metals whose spheres gain most s electrons in r²SCAN. Beside an H, those must also match the metals that hold the electrons in our DFT code. If that leaves no O or no metal, the most changed one is added, which is that within 4 Å whose 1s level the defect moves most, up or down. In, Ga and Zn count as bonded to O within 2.65, 2.35 and 2.5 Å, and to H within 2.45, 2.2 and 2.25, and H to O within 1.3.", "film's_making": "The film is modelled by 8 cubic, periodic and stoichiometric cells of 168 atoms, with no surface and no hydrogen of their own. A learned potential cooled each from a melt, at 10 K/ps from 1,900 to 700 K, at no pressure. r²SCAN relaxed the cells to zero pressure, though a cube keeps a shear stress of about 1 GPa, and aged them: it put a vacancy (neutral, and +2) or a proton at each O, or a hydride beside each metal atom, relaxed, undid that and relaxed again, and kept any form that was over 0.04 eV lower with no O–O or metal–metal bond. A wider search can still find lower ones. A sputtered or ALD film isn't made so, and its structure may differ.", "known_errors": "An initial-state shift can have the wrong sign beside a defect: in our first 450 or so defects, r²SCAN's hole added 0.4 to 1.0 eV at a hydroxyl, and took 0.3 to 1.0 eV from a metal with trapped electrons, 0.2 ± 0.1 from a hydride's metal and 0.1 ± 0.2 from an O beside a vacancy. Beside a charged defect that was alone, with no free carriers, the shifts would be roughly 0.2 eV higher for each positive charge and lower for each negative one, which can be 100% of them, and that isn't added. The few drawn atoms leave the zero of the shifts with a hole unsure by about 0.04 eV, or 8% of a shift of 0.5 eV. In five defects' cells, a cutoff of 600 eV or four k-points moved r²SCAN's shifts by at most 0.01 eV, or 2% of their mean size. Between gases, such shifts were within about 5% of those of PySCF with all electrons, though each metal had only two or three gases. No larger cell was tried, and no second code has repeated a film.", "lab_check": "Against hydroxyls' measured O 1s shifts in eight crystalline hydroxides and oxyhydroxides, r²SCAN's were 14% (0.16 eV) off on average, mostly too small, which passes our bar of 25%. LAK's and HSE06's were 12% off. In amorphous InGaZnO₄, ZnGa₂O₄ and ZnAl₂O₄, seven separations of O 1s from a metal's line, less the same in that metal's own oxide, were 92% (0.23 eV) off in r²SCAN, which misses that bar, though the sources themselves scatter by 0.1 to 0.3 eV. The shifts of metal–metal bonds in GaSe and InSe had the right sign and were 33% too small, but are too few for a test. No shift at a vacancy or a hydride was checked.", "series": "XPS shifts: single H atoms in oxygen vacancies in amorphous In–Ga–Zn oxide (In:Ga:Zn = 1:3:2)", "cell": {"name": "cell 8, site 142", "atoms_with_no_defect": "In12 Ga36 Zn24 O96", "side_Å": 12.84, "film's_density_g/cm³": 5.48}, "charge": "−1", "hydrogen_is": "H on metal", "metals_about_the_vacant_site_in_the_perfect_film": "Ga3", "atoms_within_4_Å_of_the_defect_or_described_below,_by_their_numbers_in_this_cell,_xyz_in_Å": "the vacant site: 0.14 2.17 -0.18; H 167: 0.00 0.00 0.00; Ga 41: 1.69 2.30 0.08; Ga 42: -0.50 3.22 0.84; Ga 16: -0.54 0.20 -1.49; Zn 58: -0.86 -1.06 1.20; O 143: 2.45 0.63 0.25; O 119: -1.30 0.47 2.25; O 140: -0.72 -1.50 -2.12; O 139: 0.41 1.21 -2.72; O 123: -2.25 0.87 -1.52; O 96: -2.41 2.97 0.84; O 93: 2.81 3.26 -1.12; O 90: -0.17 3.17 2.69; O 138: 0.37 -2.31 1.99; O 91: -0.61 5.10 0.46; O 81: -2.46 -1.85 0.50; O 76: 2.64 3.24 1.43; Zn 70: 2.44 -0.29 2.00; Ga 14: -3.00 2.43 -0.80; Ga 24: -1.00 4.99 -1.39; O 103: -2.34 3.82 -1.86; Zn 54: -2.08 -2.55 -1.19; Ga 12: -0.12 1.37 3.26; O 84: 0.51 5.01 -2.36; O 134: 1.93 -2.96 -0.88; Ga 32: 0.61 -2.87 -2.18; In 10: 2.07 3.49 -3.02; O 74: 1.69 1.04 3.13; Zn 64: 1.92 -3.02 1.04", "about_this_form": ["Its H is bonded as at charge +1, and metals nearby trap the two further electrons. Except in Ga-rich films with no In, such forms nearly always lie over their site's form at +1 in HSE06, even with the Fermi level at the conduction edge."], "atoms": [{"line": "O 1s of atom 140", "is": "the most changed O within 4 Å", "neighbours_(and_how_many_O_each_metal_has)": "Ga at 1.82 Å (3 O), Ga at 1.91 Å (4 O), Zn at 1.96 Å (4 O)", "from_the_defect_Å": 2.69, "in_the_perfect_film": "Ga at 1.82 Å (4 O), Ga at 1.88 Å (4 O), Zn at 2.04 Å (4 O)", "moved_from_there_Å": 1.57, "initial-state_shift_in_r²SCAN_eV": -0.6, "of_which_the_change_from_the_perfect_film_eV": -0.76, "shift_with_the_hole_eV": {"r²SCAN": -0.56, "LAK": -0.55, "HSE06": -0.56}}, {"line": "Ga 2p of atom 16", "is": "the nearest metal to an H on metal", "neighbours": "O at 1.82, 1.84 and 1.86 Å; H at 1.60 Å; nearest metal Zn at 2.99 Å", "from_the_defect_Å": 1.6, "in_the_perfect_film": "O at 1.82, 1.82, 1.85 and 1.89 Å; nearest metal Ga at 3.08 Å", "moved_from_there_Å": 0.66, "initial-state_shift_in_r²SCAN_eV": -0.13, "of_which_the_change_from_the_perfect_film_eV": -0.4, "shift_with_the_hole_eV": {"r²SCAN": -0.3, "LAK": -0.33, "HSE06": -0.29}}, {"line": "Ga 2p of atom 42", "is": "a metal with a share of the trapped electrons", "neighbours": "O at 1.87, 1.92 and 1.93 Å; nearest metal Ga at 2.50 Å", "from_the_defect_Å": 1.6, "in_the_perfect_film": "O at 1.82, 1.84, 1.85 and 1.86 Å; nearest metal Ga at 3.00 Å", "moved_from_there_Å": 0.37, "s_electrons_gained_in_r²SCAN": 0.11, "initial-state_shift_in_r²SCAN_eV": 0.44, "of_which_the_change_from_the_perfect_film_eV": -0.11, "shift_with_the_hole_eV": {"r²SCAN": 0.04, "LAK": 0.04, "HSE06": 0.05}}, {"line": "Ga 2p of atom 41", "is": "a metal with a share of the trapped electrons", "neighbours": "O at 1.84, 1.89 and 1.90 Å; nearest metal Ga at 2.50 Å", "from_the_defect_Å": 1.58, "in_the_perfect_film": "O at 1.80, 1.84, 1.84 and 1.87 Å; nearest metal Ga at 2.80 Å", "moved_from_there_Å": 0.35, "s_electrons_gained_in_r²SCAN": 0.06, "initial-state_shift_in_r²SCAN_eV": -0.01, "of_which_the_change_from_the_perfect_film_eV": 0.01, "shift_with_the_hole_eV": {"r²SCAN": -0.42, "LAK": -0.45, "HSE06": -0.43}}], "other_atoms_within_4_Å": {"columns": "the atom (and its neighbours), its distance from the defect in Å, its initial-state shift in r²SCAN, and the change in that from the perfect film, in eV", "rows": ["Zn 58 (3 O and 1 H, was 4 O) 1.82 -0.04 0.38", "O 143 (GaZn2) 2.54 -0.42 -0.26", "O 119 (GaZn2) 2.64 -0.45 -0.19", "O 139 (GaZn2, was InGaZn2) 2.73 0.10 -0.39", "O 123 (InGa2) 2.85 0.06 -0.27", "O 96 (Ga3) 2.86 0.26 -0.31", "O 93 (InGa2) 3.04 0.03 -0.03", "O 90 (Ga3) 3.05 0.39 -0.34", "O 138 (GaZn2) 3.07 -0.27 0.01", "O 91 (InGa2Zn, was InGa2) 3.09 0.34 -0.11", "O 81 (InZn2) 3.12 -0.56 -0.32", "O 76 (Ga3) 3.16 -0.22 -0.34", "Zn 70 (3 O) 3.17 0.46 -0.08", "Ga 14 (4 O) 3.21 -0.14 -0.12", "Ga 24 (4 O) 3.27 0.29 0.04", "O 103 (Ga2Zn) 3.42 -0.04 -0.17", "Zn 54 (4 O, was 3 O) 3.50 -0.21 -0.98", "Ga 12 (4 O) 3.53 -0.12 -0.17", "O 84 (InGa2) 3.60 0.21 0.17", "O 134 (Ga2Zn) 3.64 -0.20 -0.17", "Ga 32 (4 O) 3.66 -0.32 -0.22", "In 10 (5 O, was 6 O) 3.68 0.70 0.24", "O 74 (Ga2Zn) 3.71 0.43 -0.09", "Zn 64 (4 O) 3.73 -0.56 -0.06"]}, "initial-state_shifts_in_r²SCAN_of_the_cell's_95_O": {"mean_change_from_the_perfect_film_of_the_16_within_4_Å_eV": -0.22, "greatest_eV": {"here": 0.99, "at_the_same_sites_in_the_perfect_film": 0.98}, "number_over_+0.8_eV": {"here": 2, "at_the_same_sites_in_the_perfect_film": 1}}, "rough_addition_to_the_shifts_beside_the_defect_if_it_were_alone,_with_no_background_or_free_carriers,_as_a_point_charge_in_the_film's_calculated_static_permittivity_eV": -0.23, "mean_seconds_for_one_hole_on_16_vCPUs,_with_the_last_two_starting_from_r²SCAN's_orbitals": {"the start in PBEsol": 286, "r²SCAN": 486, "LAK": 469, "HSE06": 2844}, "run_times": ["r²SCAN ground state, with core levels and field gradients, in VASP, 2 runs (168 atoms): 689 to 898 s each on 16 vCPUs (AMD EPYC, Intel Xeon).", "single points with a core hole in r²SCAN, then LAK, then HSE06, in VASP, 4 runs (168 atoms): 3,196 to 4,669 s each on 16 vCPUs (AMD EPYC).", "LAK ground state, with core levels and field gradients, in VASP (168 atoms): 1,143 s on 16 vCPUs (AMD EPYC).", "HSE06 ground state, with core levels and field gradients, in VASP (168 atoms): 3,087 s on 16 vCPUs (Intel Xeon)."]}